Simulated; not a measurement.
{"formula": "ScInSe3", "space_group": "Cmc2_1", "property": "band gap under pressure", "method": {"name": "r²SCAN+rVV10, from cells of slightly less and more volume with the shape and atoms relaxed, at 0 K", "program": "dft", "known_error": "In our tests of r²SCAN on nine mostly stiff crystals without moments, the gap's dE/d ln V was on average 1.0 eV from the measured one and its dE/dP 7 meV per GPa, though a soft crystal's error per GPa can be many times that."}, "notes": ["Its molecules, chains or layers are only weakly bound to one another, so the modulus, and any slope per GPa, is rough."], "caution": "Some of these results are doubtful; see the notes after them.", "values": {"gap_slope_with_pressure_meV_per_GPa": -89.8, "gap_slope_with_log_volume_eV": 2.69, "least_direct_gap_slope_with_log_volume_eV": 2.05, "hydrostatic_bulk_modulus_GPa": 29.9}, "structure": {"cell": {"a": 3.884, "b": 19.191, "c": 6.852}, "sites": [["Sc", "4a", 0, 0.1662, 0], ["In", "4a", 0, 0.3608, 0.0144], ["Se", "4a", 0, 0.0838, 0.3145], ["Se", "4a", 0, 0.2454, 0.6566], ["Se", "4a", 0, 0.4135, 0.3617]], "relaxed_in": "r²SCAN+rVV10", "starting_structure": "a calculated one from the Alexandria database"}, "ground_state": {"method": "r²SCAN+rVV10", "program": "dft", "energy_above_hull_meV_per_atom": 62, "band_gap_eV": 0.92, "magnetic_order": "none"}, "notes_on_the_results": {"notes": ["With 2% less and more volume (steps of 0.02 in ln V), and the shape and atoms relaxed, the pressure changes by +0.67 and −0.52 GPa, which is a bulk modulus of 29.9 GPa. Each 1% of volume changes a by 0.10%, b by 0.66% and c by 0.24%.", "The r²SCAN+rVV10 gap changes by −57 meV when squeezed and by +51 meV when stretched, so dE/d ln V is 2.69 eV and dE/dP is −89.8 meV per GPa.", "The least direct gap changes by −44 meV when squeezed and by +38 meV when stretched, so its dE/d ln V is 2.05 eV and its dE/dP is −68.5 meV per GPa.", "Its elastic constants didn't settle whether the structure is mechanically stable, and these results are for it with its symmetry kept.", "The remaining notes are on the crystal's structure and ground state.", "At its size, the gap in r²SCAN+rVV10 is typically 20 to 40% too narrow, by our tests, and can be under half the real one."]}, "run_times": {"this_property": ["r²SCAN+rVV10 relaxation in a fixed cell, 8 runs (10 atoms, 144 k-points): from 21 s (3 steps) to 46 s (5 steps) on 16 vCPUs (AMD EPYC), summing to 3.8 min.", "r²SCAN+rVV10 single point with band energies, 3 runs (10 atoms, 135 k-points, bands at 49 k-points): 10 to 13 s each on 16 vCPUs (AMD EPYC), summing to 34 s.", "Together these used 70 vCPU-minutes."]}}